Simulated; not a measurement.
{"material": "amorphous Ti₀.₈Al₀.₂O₁.₉ on monolayer MoSe₂", "family": "amorphous insulators on monolayer channels", "design": {"channel": "MoSe2", "host": "Ti", "guest": "Al", "share": 0.2, "nitrogen": 0}, "what": "one periodic stack of amorphous Ti₀.₈Al₀.₂O₁.₉ and monolayer MoSe₂, with two interfaces", "formula": "Al8Mo12Ti32H8O80Se24", "method": "A stack is periodic, with one perfect trigonal prismatic sheet of 12 formula units between the two faces of a film of the insulator. The film was melted and quenched alone by the learned potential PET-MAD, with every mass set to 25 u, and four hydrogens on each face, which extra anions balance (two H₂O in an oxide). Restraints kept it within 21 Å, the anions apart, and each hydrogen on an anion near its face. That potential, with D3's dispersion, laid the sheet on the film and set the stack's height. Then r²SCAN+rVV10 relaxed its atoms for up to about eight steps at Γ, and r²SCAN at one other k-point lined up the sheet and the film's middle by the potentials at their atoms. The insulator's edges are medians over 6 cells of the glass alone, which PET-MAD quenched and r²SCAN relaxed. They are from PBE0 with 1/ε∞ of exact exchange, in one snapshot of PET-MAD's zero-point and 300 K vibrations. The sheet is cut from the 2H crystal, as r²SCAN+rVV10 relaxes that. Its edges are the free sheet's in HSE06, each moved as spin–orbit coupling moves r²SCAN's. The code is our DFT code, but for the crystal, the spin–orbit shifts and the glass's ε∞, which are VASP's.", "check_against_measurements": {"summary": "This method failed its check, against 20 barriers for holes by photoemission on MoS₂ and WS₂ of one or more layers. A change of insulator was 1.31 eV off (root mean square), where 0.5 was allowed and predicting no change gives 1.28. The values were 1.0 eV off, and the worst, one each of TiO₂ and ZnO, 2.5 eV. Three changes of channel on silica were 0.95 eV off, against 0.57. Six conduction edges by internal photoemission were from 0.4 eV too low to 1.4 eV too high. These figures are from before hydrogen was tethered to the anions in the melt. The channel's gap, which the barrier for electrons subtracts, is unchecked, as are the density, the permittivity and the bonds.", "properties": {}}, "caveats": ["The barriers rest on the dipoles of the film's faces, which the potential and the assumed amount of hydrogen set, and the standard errors leave that out. The potential feels no long-range field, and nothing keeps a film unpolarised. So a stack's barriers are for the film's middle, between faces whose own can differ by 2 eV. An insulator that is grown on a sheet may meet it quite differently, and its screening of the sheet's gap isn't included.", "A stack has a gap if r²SCAN gives it over 0.3 eV at its one k-point. The others are averaged in, and the mean is unsound if they are the majority.", "By our own rule, a cell is partly crystallised if its cations' strongest Bragg peak is over half a perfect crystal's. Glassy ones have 0.15 to 0.4 of it, and some lie between.", "The hybrid's gaps of these glasses can miss those of real films by about 2 eV either way. Silica's is 9.9 eV against a measured 8.9 (Afanas'ev and Stesmans, 2000).", "The quick quench leaves defects in some films, such as molecules of water, or silicon with under four anions."], "this_stack": {"electron_barrier_ev": -0.375, "hole_barrier_ev": 3.294, "r2scan_gap_at_one_k_point_ev": 0.796}, "mean_of_all_stacks": {"electron_barrier_ev": 0.104, "hole_barrier_ev": 2.815, "percent_with_a_gap": 100.0}, "partly_crystallised": false, "strongest_bragg_peak_of_the_cations": 0.299, "closest_pair_across_without_hydrogen": {"atoms": "Se–O", "angstrom": 2.9}, "hydrogens_on_no_anion": 0, "oxygens_with_two_or_more_hydrogens": 1, "quench_ps": 14.4, "structure_from_learned_potential": {"lattice_angstrom": [[11.46, 0.0, 0.0], [-5.73, 9.924, 0.0], [0.0, 0.0, 22.304]], "sites_fractional": [["Mo", 0.1807, 0.6359, 0.0738], ["Se", 0.8499, 0.3049, 0.0013], ["Se", 0.8489, 0.3044, 0.1497], ["Mo", 0.3491, 0.9714, 0.0754], ["Se", 0.0145, 0.639, 0.001], ["Se", 0.0162, 0.636, 0.1498], ["Mo", 0.1834, 0.1376, 0.0768], ["Se", 0.8523, 0.8055, 0.0047], ["Se", 0.8497, 0.8045, 0.1516], ["Mo", 0.3495, 0.471, 0.0751], ["Se", 0.0163, 0.1357, 0.0033], ["Se", 0.0168, 0.1389, 0.1509], ["Mo", 0.5159, 0.8038, 0.075], ["Se", 0.1821, 0.4693, 0.0004], ["Se", 0.1824, 0.4715, 0.1492], ["Mo", 0.5164, 0.3054, 0.075], ["Se", 0.1821, 0.9709, 0.0019], ["Se", 0.1846, 0.9718, 0.1511], ["Mo", 0.6835, 0.6379, 0.0767], ["Se", 0.3483, 0.3037, 0.0013], ["Se", 0.3507, 0.306, 0.1498], ["Mo", 0.8499, 0.9711, 0.0774], ["Se", 0.5179, 0.6379, 0.0016], ["Se", 0.515, 0.6379, 0.1499], ["Mo", 0.6829, 0.1385, 0.0754], ["Se", 0.3496, 0.8048, 0.0012], ["Se", 0.346, 0.8005, 0.147], ["Mo", 0.8491, 0.4711, 0.0755], ["Se", 0.5161, 0.1379, 0.0008], ["Se", 0.5164, 0.1394, 0.1488], ["Mo", 0.0176, 0.805, 0.0774], ["Se", 0.6834, 0.473, 0.0012], ["Se", 0.6824, 0.4702, 0.15], ["Mo", 0.0157, 0.3038, 0.0758], ["Se", 0.6845, 0.9711, 0.0016], ["Se", 0.6805, 0.9712, 0.1501], ["Al", 0.9486, 0.273, 0.5441], ["Ti", 0.5148, 0.1626, 0.4221], ["Ti", 0.5433, 0.97, 0.3182], ["O", 0.6863, 0.1575, 0.4469], ["O", 0.5926, 0.263, 0.6434], ["O", 0.7998, 0.0297, 0.3994], ["O", 0.0812, 0.2868, 0.5898], ["O", 0.5058, 0.0906, 0.7966], ["O", 0.0845, 0.445, 0.8099], ["Ti", 0.9865, 0.0152, 0.5162], ["O", 0.8548, 0.2155, 0.6156], ["O", 0.7309, 0.3931, 0.7297], ["O", 0.3487, 0.9863, 0.6003], ["O", 0.4692, 0.6239, 0.712], ["O", 0.3438, 0.6214, 0.4954], ["Ti", 0.6109, 0.4908, 0.4333], ["Ti", 0.0054, 0.915, 0.3749], ["O", 0.6117, 0.8438, 0.669], ["O", 0.1909, 0.2343, 0.6687], ["O", 0.656, 0.6556, 0.4036], ["O", 0.2069, 0.705, 0.6718], ["O", 0.6198, 0.5105, 0.6184], ["O", 0.039, 0.1924, 0.7553], ["O", 0.4167, 0.1091, 0.4884], ["O", 0.851, 0.8667, 0.337], ["Ti", 0.9707, 0.9222, 0.6529], ["Ti", 0.0277, 0.2648, 0.6758], ["Ti", 0.2416, 0.546, 0.5597], ["O", 0.3947, 0.2673, 0.5841], ["O", 0.5554, 0.4441, 0.3375], ["O", 0.5756, 0.8294, 0.332], ["O", 0.8819, 0.0288, 0.6657], ["O", 0.9259, 0.5452, 0.461], ["Al", 0.7197, 0.0302, 0.4774], ["Ti", 0.7112, 0.6706, 0.8248], ["O", 0.8943, 0.1142, 0.5069], ["O", 0.0954, 0.4061, 0.4973], ["O", 0.8529, 0.8684, 0.5581], ["Ti", 0.5952, 0.0142, 0.765], ["O", 0.4275, 0.875, 0.5016], ["Ti", 0.401, 0.7401, 0.6858], ["Ti", 0.1335, 0.5421, 0.745], ["O", 0.528, 0.5502, 0.8374], ["O", 0.5344, 0.8631, 0.8049], ["Ti", 0.3254, 0.9394, 0.5203], ["Ti", 0.898, 0.0046, 0.7717], ["O", 0.4647, 0.0105, 0.3771], ["O", 0.6651, 0.098, 0.6853], ["O", 0.8217, 0.604, 0.8273], ["O", 0.6306, 0.85, 0.4604], ["O", 0.6536, 0.9723, 0.5565], ["O", 0.7843, 0.0846, 0.7886], ["O", 0.4291, 0.9375, 0.2568], ["Ti", 0.697, 0.8256, 0.3826], ["Ti", 0.6041, 0.417, 0.6892], ["O", 0.8467, 0.3427, 0.5223], ["O", 0.4299, 0.9067, 0.7032], ["O", 0.3195, 0.8723, 0.8667], ["O", 0.364, 0.6515, 0.8932], ["O", 0.7566, 0.8193, 0.767], ["O", 0.9905, 0.5822, 0.733], ["Ti", 0.0771, 0.6928, 0.4285], ["Ti", 0.495, 0.4637, 0.5519], ["Ti", 0.443, 0.4864, 0.7667], ["O", 0.401, 0.2191, 0.3874], ["Al", 0.9206, 0.5155, 0.5441], ["O", 0.089, 0.0406, 0.5893], ["Ti", 0.5047, 0.7701, 0.525], ["O", 0.311, 0.0889, 0.692], ["Al", 0.8057, 0.3454, 0.4462], ["O", 0.577, 0.6611, 0.5526], ["Ti", 0.2573, 0.2316, 0.4203], ["O", 0.7046, 0.126, 0.3045], ["O", 0.1341, 0.0953, 0.3706], ["O", 0.0483, 0.7813, 0.368], ["O", 0.8735, 0.4597, 0.6269], ["Al", 0.849, 0.4927, 0.7856], ["O", 0.0741, 0.8211, 0.6517], ["O", 0.9621, 0.9087, 0.453], ["Ti", 0.2277, 0.1956, 0.7514], ["O", 0.9085, 0.6565, 0.572], ["O", 0.0928, 0.5822, 0.5725], ["O", 0.7422, 0.7759, 0.8894], ["Ti", 0.3255, 0.9983, 0.8175], ["O", 0.171, 0.1718, 0.4945], ["Ti", 0.2568, 0.9044, 0.6867], ["O", 0.4385, 0.3362, 0.7243], ["Ti", 0.7729, 0.2945, 0.6669], ["O", 0.4442, 0.4077, 0.4693], ["O", 0.2123, 0.8771, 0.7631], ["O", 0.9301, 0.3356, 0.3965], ["O", 0.3027, 0.6727, 0.7684], ["Al", 0.3751, 0.7624, 0.8387], ["Al", 0.4211, 0.1534, 0.6289], ["Ti", 0.0301, 0.641, 0.6469], ["O", 0.9885, 0.1946, 0.3042], ["O", 0.2213, 0.3631, 0.3937], ["Ti", 0.9208, 0.2768, 0.8107], ["O", 0.9766, 0.2278, 0.8818], ["O", 0.1515, 0.4481, 0.6815], ["O", 0.6646, 0.3567, 0.4195], ["O", 0.6446, 0.5712, 0.7369], ["Ti", 0.2163, 0.2376, 0.5885], ["O", 0.8303, 0.3572, 0.8304], ["O", 0.6826, 0.5365, 0.5087], ["O", 0.9087, 0.3088, 0.7208], ["O", 0.8003, 0.7533, 0.6558], ["Ti", 0.8514, 0.1707, 0.3505], ["Ti", 0.7654, 0.6842, 0.5739], ["Al", 0.6576, 0.7261, 0.7024], ["O", 0.2755, 0.3586, 0.7867], ["O", 0.9496, 0.0034, 0.8474], ["O", 0.0333, 0.9774, 0.7269], ["Ti", 0.1206, 0.4366, 0.4188], ["O", 0.3267, 0.4392, 0.5739], ["O", 0.2574, 0.1163, 0.8157], ["O", 0.1654, 0.607, 0.3996], ["Ti", 0.7217, 0.0125, 0.6329], ["O", 0.3788, 0.6985, 0.6016], ["O", 0.1624, 0.8189, 0.4854], ["H", 0.4848, 0.3481, 0.3403], ["H", 0.517, 0.4943, 0.3203], ["H", 0.0563, 0.1723, 0.3169], ["H", 0.3495, 0.9452, 0.2589], ["H", 0.9724, 0.0907, 0.868], ["H", 0.4081, 0.6007, 0.884], ["H", 0.0658, 0.2991, 0.8923], ["H", 0.8186, 0.8676, 0.8847]]}, "structure_after_r2scan": {"lattice_angstrom": [[11.46, 0.0, 0.0], [-5.73, 9.924, 0.0], [0.0, 0.0, 22.304]], "sites_fractional": [["Mo", 0.2123, 0.6187, 0.0776], ["Se", 0.8787, 0.2872, 0.005], ["Se", 0.8791, 0.2867, 0.1537], ["Mo", 0.38, 0.9534, 0.0793], ["Se", 0.0455, 0.6203, 0.004], ["Se", 0.0474, 0.619, 0.1535], ["Mo", 0.2129, 0.12, 0.0796], ["Se", 0.882, 0.7868, 0.0058], ["Se", 0.8792, 0.7858, 0.154], ["Mo", 0.379, 0.453, 0.0785], ["Se", 0.0463, 0.119, 0.0051], ["Se", 0.0459, 0.1199, 0.154], ["Mo", 0.5465, 0.7862, 0.078], ["Se", 0.2114, 0.4512, 0.0036], ["Se", 0.2127, 0.4533, 0.153], ["Mo", 0.5466, 0.2872, 0.0786], ["Se", 0.2129, 0.9534, 0.005], ["Se", 0.2135, 0.9537, 0.154], ["Mo", 0.7128, 0.6197, 0.0789], ["Se", 0.3788, 0.2858, 0.0043], ["Se", 0.3804, 0.2877, 0.1534], ["Mo", 0.8795, 0.953, 0.0795], ["Se", 0.5462, 0.6192, 0.0039], ["Se", 0.5457, 0.6198, 0.153], ["Mo", 0.7128, 0.12, 0.0791], ["Se", 0.3798, 0.7882, 0.0042], ["Se", 0.3788, 0.7831, 0.1515], ["Mo", 0.8793, 0.4537, 0.0791], ["Se", 0.5461, 0.1197, 0.0042], ["Se", 0.547, 0.1214, 0.1531], ["Mo", 0.0471, 0.7863, 0.0799], ["Se", 0.7132, 0.4538, 0.0039], ["Se", 0.7125, 0.4533, 0.1535], ["Mo", 0.0455, 0.286, 0.0792], ["Se", 0.714, 0.9543, 0.0042], ["Se", 0.7116, 0.9525, 0.1536], ["Al", 0.9391, 0.2792, 0.5426], ["Ti", 0.5028, 0.1681, 0.4212], ["Ti", 0.5196, 0.9663, 0.3201], ["O", 0.6755, 0.1644, 0.4468], ["O", 0.5861, 0.2699, 0.6422], ["O", 0.788, 0.0354, 0.3987], ["O", 0.066, 0.2816, 0.5888], ["O", 0.5016, 0.0932, 0.7959], ["O", 0.0813, 0.4461, 0.808], ["Ti", 0.9757, 0.0205, 0.5145], ["O", 0.8438, 0.2225, 0.6139], ["O", 0.7237, 0.3973, 0.7297], ["O", 0.3393, 0.9936, 0.5999], ["O", 0.4658, 0.632, 0.7128], ["O", 0.336, 0.6315, 0.4953], ["Ti", 0.5939, 0.4928, 0.4311], ["Ti", 0.9941, 0.9206, 0.3729], ["O", 0.6082, 0.8539, 0.6709], ["O", 0.1825, 0.2357, 0.6668], ["O", 0.6456, 0.6612, 0.405], ["O", 0.2013, 0.7107, 0.6706], ["O", 0.61, 0.518, 0.6177], ["O", 0.0315, 0.1952, 0.7542], ["O", 0.408, 0.1183, 0.4891], ["O", 0.8381, 0.8717, 0.3362], ["Ti", 0.9624, 0.9267, 0.6503], ["Ti", 0.018, 0.2655, 0.6749], ["Ti", 0.2352, 0.5558, 0.5588], ["O", 0.3875, 0.2754, 0.5831], ["O", 0.5454, 0.4548, 0.335], ["O", 0.5599, 0.8307, 0.3339], ["O", 0.8797, 0.0404, 0.6615], ["O", 0.9153, 0.5526, 0.4601], ["Al", 0.7099, 0.0373, 0.4763], ["Ti", 0.71, 0.676, 0.8257], ["O", 0.8838, 0.1206, 0.5051], ["O", 0.086, 0.4122, 0.4974], ["O", 0.8419, 0.875, 0.5562], ["Ti", 0.5927, 0.0184, 0.7643], ["O", 0.4162, 0.8816, 0.5034], ["Ti", 0.3954, 0.7477, 0.6865], ["Ti", 0.1271, 0.544, 0.7437], ["O", 0.5276, 0.5529, 0.8367], ["O", 0.5283, 0.8631, 0.8011], ["Ti", 0.3145, 0.9476, 0.5196], ["Ti", 0.8964, 0.0084, 0.7743], ["O", 0.447, 0.0098, 0.3815], ["O", 0.6595, 0.105, 0.6853], ["O", 0.8212, 0.6108, 0.8252], ["O", 0.6191, 0.8574, 0.4601], ["O", 0.644, 0.9775, 0.5562], ["O", 0.7802, 0.0876, 0.789], ["O", 0.3967, 0.9211, 0.2631], ["Ti", 0.6854, 0.8315, 0.3822], ["Ti", 0.5998, 0.4261, 0.6883], ["O", 0.8383, 0.3512, 0.5217], ["O", 0.4238, 0.9144, 0.7009], ["O", 0.316, 0.8737, 0.8648], ["O", 0.3595, 0.6479, 0.8888], ["O", 0.7527, 0.8248, 0.768], ["O", 0.9855, 0.5846, 0.7328], ["Ti", 0.067, 0.6996, 0.4275], ["Ti", 0.4834, 0.4662, 0.5503], ["Ti", 0.4398, 0.4925, 0.7667], ["O", 0.3919, 0.2284, 0.3879], ["Al", 0.9115, 0.5239, 0.5431], ["O", 0.0811, 0.0421, 0.5865], ["Ti", 0.4981, 0.7798, 0.5252], ["O", 0.3049, 0.0964, 0.6914], ["Al", 0.7943, 0.3525, 0.4458], ["O", 0.5671, 0.667, 0.551], ["Ti", 0.2449, 0.2378, 0.4185], ["O", 0.6772, 0.1271, 0.3072], ["O", 0.123, 0.1011, 0.3694], ["O", 0.037, 0.7867, 0.3672], ["O", 0.8674, 0.4685, 0.6271], ["Al", 0.8444, 0.4955, 0.7851], ["O", 0.0663, 0.8249, 0.6507], ["O", 0.9473, 0.9138, 0.4505], ["Ti", 0.2277, 0.2028, 0.7495], ["O", 0.8939, 0.6614, 0.5698], ["O", 0.0848, 0.5914, 0.5713], ["O", 0.7439, 0.779, 0.8909], ["Ti", 0.3219, 0.0021, 0.818], ["O", 0.1608, 0.1774, 0.4934], ["Ti", 0.25, 0.9104, 0.6852], ["O", 0.4336, 0.3427, 0.723], ["Ti", 0.7653, 0.3004, 0.6666], ["O", 0.4285, 0.414, 0.4684], ["O", 0.2089, 0.8846, 0.762], ["O", 0.9158, 0.3398, 0.3961], ["O", 0.2951, 0.6792, 0.7665], ["Al", 0.3711, 0.7633, 0.8375], ["Al", 0.4142, 0.1614, 0.6279], ["Ti", 0.0244, 0.6459, 0.6464], ["O", 0.9615, 0.1936, 0.3011], ["O", 0.2059, 0.368, 0.3927], ["Ti", 0.9174, 0.2793, 0.8112], ["O", 0.9742, 0.2291, 0.8811], ["O", 0.1422, 0.4501, 0.6791], ["O", 0.6539, 0.3632, 0.4187], ["O", 0.6425, 0.5792, 0.7354], ["Ti", 0.206, 0.2419, 0.5863], ["O", 0.8278, 0.3613, 0.8297], ["O", 0.6648, 0.5349, 0.5078], ["O", 0.9003, 0.3103, 0.72], ["O", 0.7905, 0.762, 0.6539], ["Ti", 0.8291, 0.174, 0.3495], ["Ti", 0.7511, 0.6891, 0.5721], ["Al", 0.6531, 0.7345, 0.7035], ["O", 0.2712, 0.3652, 0.7846], ["O", 0.9526, 0.0092, 0.8483], ["O", 0.0215, 0.9773, 0.7249], ["Ti", 0.1053, 0.4405, 0.418], ["O", 0.3132, 0.4429, 0.5718], ["O", 0.2534, 0.1217, 0.8129], ["O", 0.1555, 0.613, 0.4004], ["Ti", 0.7163, 0.0199, 0.6322], ["O", 0.3733, 0.7041, 0.6022], ["O", 0.1518, 0.8271, 0.4843], ["H", 0.4769, 0.3611, 0.3282], ["H", 0.5321, 0.5139, 0.3087], ["H", 0.0309, 0.1722, 0.312], ["H", 0.3368, 0.9502, 0.2474], ["H", 0.9742, 0.0961, 0.8701], ["H", 0.413, 0.605, 0.8846], ["H", 0.0574, 0.3004, 0.8978], ["H", 0.8251, 0.8679, 0.8906]]}, "definitions": "The barrier for holes is the channel's valence edge less the insulator's, and that for electrons is the insulator's conduction edge less the channel's. By our own rule, the glass's valence edge passes over one filled level for every 20 anions, which in oxides usually puts it 0.2 to 0.7 eV under the highest, and with nitrogen can put it further. Its conduction edge passes over up to as many empty levels that are spread over fewer than ten atoms.", "run_times": ["r²SCAN and HSE06 on the channel in our DFT code, 2 runs (3 to 12 atoms): 10 to 58 s each on 16 vCPUs (AMD EPYC).", "melt, quench and vibrations of the glass with PET-MAD, 6 runs (116 atoms): 2,775 to 2,867 s each on 4 vCPUs (AMD EPYC).", "r²SCAN relaxation of the glass in our DFT code, 6 runs (116 atoms): 217 to 786 s each on 16 vCPUs (AMD EPYC, Intel Xeon).", "levels of the glass in our DFT code, once with HSE06 and twice with dielectric-dependent PBE0, 6 runs (116 atoms): 371 to 501 s each on 16 vCPUs (AMD EPYC, Intel Xeon).", "melt and quench of the film with PET-MAD, 16 runs (128 atoms): 1,087 to 7,118 s each on 4 vCPUs (AMD EPYC, Intel Xeon).", "relaxation of the sheet on the film with PET-MAD and D3, 16 runs (164 atoms): 238 to 1,160 s each on 4 vCPUs (AMD EPYC, Intel Xeon).", "r²SCAN+rVV10 relaxation of the stack in our DFT code, 16 runs (164 atoms): 81 to 197 s each on 16 vCPUs (AMD EPYC, Intel Xeon)."]}